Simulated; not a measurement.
{"material": "amorphous Zr₀.₇Mg₀.₃O₁.₇ on GaN", "family": "amorphous insulators on GaN and silicon carbide", "design": {"channel": "GaN", "host": "Zr", "guest": "Mg", "share": 0.3, "nitrogen": 0}, "what": "one cell of amorphous Zr₀.₇Mg₀.₃O₁.₇", "formula": "Mg12Zr28O68", "method": "Quenched from the melt with the learned potential PET-MAD, which also gave the vibrations, and relaxed with its cell in r²SCAN (our DFT code). The gap with vibrations is from one snapshot, so its difference from the gap at rest is noisy. A gap is at Γ. It passes over one filled level for every 20 anions, and up to as many empty ones that are spread over fewer than ten atoms. The optical permittivity is from r²SCAN in VASP.", "check_against_measurements": {"summary": "Barriers for holes were compared with 18 photoemission values from three groups, mostly of simple oxides on GaN. A change of insulator within one group's values was 0.63 eV off, against 1.03 eV for predicting no change, but among the metal oxides alone it was hardly better than predicting no change. Barriers for electrons failed the same check (1.6 eV off, no better than no change), and oxynitrides, the interface's own dipole and the other properties are unchecked.", "properties": {"barrier for holes": {"bar": "missed, with an error in a change of 0.63 eV, where 0.5 was allowed and predicting no change gives 1.03", "least_change_taken_as_resolved": "0.65 eV"}}, "failed": {"barrier for electrons": "an error in a change of 1.63 eV, against a bar of 0.50 and 1.60 for predicting no change"}}, "caveats": ["The hybrid's gaps of these glasses can miss those of real films by about 2 eV either way. Silica's is 9.9 eV against a measured 8.9 (Afanas'ev and Stesmans, 2000), and MgO's barriers on GaN are 2.3 eV for holes and 0.1 for electrons, against a measured 1.2 and 2.8 (Supardan and colleagues, 2019)."], "caution": "Some of these results are doubtful; see the notes after them.", "quench_ps": 13.8, "partly_crystallised": false, "density_g_cm3": 4.923, "optical_permittivity_zz": 4.231, "gap_ev": {"r2scan": 4.175, "hse06": 5.254, "dielectric_dependent_pbe0": 5.891, "dielectric_dependent_pbe0_with_vibrations": 5.817}, "cations": {"Mg": {"anions_around": 5.25, "median_bond_angstrom": 2.046}, "Zr": {"anions_around": 6.607, "median_bond_angstrom": 2.131}}, "largest_force_left_ev_angstrom": 0.049, "structure_from_learned_potential": {"lattice_angstrom": [[10.998, 0.0, 0.0], [0.0, 10.998, 0.0], [0.0, 0.0, 10.998]], "sites_fractional": [["Zr", 0.0201, 0.6797, 0.212], ["O", 0.1583, 0.5688, 0.2623], ["O", 0.1707, 0.76, 0.5285], ["Zr", 0.1433, 0.9399, 0.1945], ["Mg", 0.8876, 0.3274, 0.582], ["Zr", 0.8577, 0.749, 0.9861], ["O", 0.8868, 0.5852, 0.8342], ["Zr", 0.9904, 0.8104, 0.4914], ["Zr", 0.2291, 0.3323, 0.5144], ["O", 0.6464, 0.6865, 0.3544], ["Mg", 0.5662, 0.3619, 0.5763], ["O", 0.9902, 0.7531, 0.6727], ["O", 0.3424, 0.9349, 0.5802], ["Mg", 0.3206, 0.6468, 0.1887], ["Zr", 0.7014, 0.7154, 0.6989], ["Mg", 0.3864, 0.131, 0.0757], ["Zr", 0.6234, 0.9357, 0.9051], ["O", 0.4481, 0.1229, 0.2687], ["Zr", 0.3111, 0.5112, 0.7218], ["O", 0.1412, 0.5427, 0.8187], ["O", 0.9691, 0.8619, 0.1352], ["O", 0.871, 0.9288, 0.3976], ["O", 0.439, 0.4468, 0.8302], ["Zr", 0.8395, 0.9935, 0.1902], ["O", 0.47, 0.9891, 0.7889], ["O", 0.6634, 0.2711, 0.1487], ["Mg", 0.1764, 0.6091, 0.4324], ["O", 0.6773, 0.9191, 0.2584], ["O", 0.379, 0.6583, 0.6246], ["O", 0.2117, 0.0754, 0.7396], ["O", 0.2279, 0.8393, 0.8135], ["O", 0.3224, 0.8867, 0.2296], ["O", 0.9181, 0.303, 0.4034], ["O", 0.8147, 0.3721, 0.9481], ["Zr", 0.8393, 0.2965, 0.235], ["O", 0.8707, 0.5074, 0.5828], ["O", 0.4897, 0.9118, 0.3926], ["O", 0.0006, 0.3576, 0.1395], ["O", 0.0981, 0.2854, 0.9379], ["Zr", 0.5206, 0.328, 0.2443], ["O", 0.5212, 0.1951, 0.6442], ["O", 0.6409, 0.5182, 0.5251], ["O", 0.8659, 0.1498, 0.0877], ["Zr", 0.1815, 0.6854, 0.9441], ["Zr", 0.9488, 0.1125, 0.4356], ["O", 0.691, 0.1032, 0.8579], ["O", 0.7531, 0.4642, 0.2764], ["Zr", 0.4884, 0.6055, 0.4703], ["O", 0.965, 0.6391, 0.3943], ["Mg", 0.2015, 0.0592, 0.5566], ["O", 0.1007, 0.8141, 0.3275], ["O", 0.3451, 0.6785, 0.3717], ["Mg", 0.7756, 0.4422, 0.7863], ["O", 0.3542, 0.6615, 0.8561], ["O", 0.0877, 0.2156, 0.5611], ["Zr", 0.6807, 0.8655, 0.437], ["O", 0.2026, 0.3216, 0.3399], ["O", 0.3593, 0.3065, 0.1527], ["O", 0.6469, 0.0205, 0.5386], ["O", 0.2557, 0.3134, 0.7176], ["O", 0.0206, 0.8013, 0.9043], ["O", 0.014, 0.6042, 0.0344], ["Zr", 0.5006, 0.8968, 0.1993], ["O", 0.4957, 0.7216, 0.1411], ["O", 0.2679, 0.5301, 0.0471], ["O", 0.0133, 0.0722, 0.2499], ["O", 0.5679, 0.269, 0.4162], ["O", 0.7994, 0.7466, 0.5332], ["Zr", 0.3804, 0.1558, 0.7615], ["Zr", 0.5276, 0.5967, 0.9101], ["Zr", 0.0825, 0.2177, 0.7678], ["Zr", 0.4934, 0.1041, 0.4538], ["O", 0.5406, 0.4827, 0.0596], ["O", 0.7991, 0.1328, 0.3181], ["Mg", 0.2685, 0.1661, 0.2861], ["Zr", 0.2923, 0.8533, 0.4208], ["O", 0.6432, 0.5599, 0.7712], ["Mg", 0.0484, 0.1829, 0.0818], ["O", 0.3327, 0.1759, 0.5083], ["Mg", 0.7353, 0.2198, 0.9904], ["O", 0.508, 0.992, 0.0437], ["O", 0.551, 0.7762, 0.822], ["O", 0.8297, 0.6725, 0.1711], ["Mg", 0.1873, 0.414, 0.1842], ["Zr", 0.6998, 0.1393, 0.6775], ["O", 0.2054, 0.019, 0.3765], ["Zr", 0.39, 0.822, 0.7245], ["O", 0.2113, 0.0975, 0.1181], ["O", 0.9927, 0.0686, 0.8266], ["O", 0.1535, 0.4994, 0.5744], ["O", 0.3975, 0.4413, 0.5506], ["O", 0.72, 0.3191, 0.6704], ["O", 0.6863, 0.6615, 0.9949], ["O", 0.7576, 0.908, 0.0341], ["Zr", 0.6445, 0.6018, 0.1723], ["O", 0.0409, 0.9722, 0.5738], ["O", 0.8595, 0.1444, 0.5935], ["O", 0.4013, 0.2162, 0.9233], ["Zr", 0.9822, 0.4337, 0.9537], ["Zr", 0.006, 0.5716, 0.6896], ["Mg", 0.3805, 0.3888, 0.9938], ["O", 0.502, 0.5034, 0.2995], ["O", 0.9693, 0.3703, 0.7489], ["O", 0.7728, 0.8375, 0.8122], ["Zr", 0.7898, 0.571, 0.4261], ["O", 0.5731, 0.7693, 0.5768], ["O", 0.1834, 0.7627, 0.1072], ["Zr", 0.0654, 0.9154, 0.7641]]}, "structure_after_r2scan": {"lattice_angstrom": [[10.974, -0.06, 0.116], [-0.06, 10.928, -0.132], [0.116, -0.132, 11.067]], "sites_fractional": [["Zr", 0.017, 0.6812, 0.2108], ["O", 0.1562, 0.5746, 0.2592], ["O", 0.1658, 0.7585, 0.5241], ["Zr", 0.1449, 0.9403, 0.1975], ["Mg", 0.8854, 0.3303, 0.584], ["Zr", 0.8573, 0.7452, 0.985], ["O", 0.8888, 0.5832, 0.842], ["Zr", 0.9849, 0.8103, 0.4915], ["Zr", 0.2303, 0.3338, 0.5151], ["O", 0.6463, 0.6838, 0.3558], ["Mg", 0.5668, 0.3652, 0.5793], ["O", 0.9861, 0.7519, 0.6709], ["O", 0.3401, 0.936, 0.5793], ["Mg", 0.317, 0.6566, 0.1858], ["Zr", 0.6925, 0.7111, 0.6955], ["Mg", 0.3886, 0.1283, 0.0704], ["Zr", 0.6287, 0.9347, 0.9028], ["O", 0.4524, 0.1189, 0.2678], ["Zr", 0.3118, 0.5097, 0.7256], ["O", 0.1407, 0.5425, 0.8197], ["O", 0.9691, 0.8608, 0.136], ["O", 0.8676, 0.9291, 0.3991], ["O", 0.4378, 0.448, 0.8324], ["Zr", 0.8404, 0.9922, 0.1903], ["O", 0.4744, 0.9916, 0.7847], ["O", 0.6685, 0.2666, 0.1499], ["Mg", 0.172, 0.6046, 0.4307], ["O", 0.6786, 0.9139, 0.2571], ["O", 0.3736, 0.6568, 0.6244], ["O", 0.2083, 0.0746, 0.7372], ["O", 0.2274, 0.8402, 0.8097], ["O", 0.323, 0.879, 0.2304], ["O", 0.9185, 0.3049, 0.4054], ["O", 0.8193, 0.3699, 0.9526], ["Zr", 0.8445, 0.2959, 0.2371], ["O", 0.8709, 0.5114, 0.5842], ["O", 0.4893, 0.9117, 0.3913], ["O", 0.007, 0.3577, 0.1399], ["O", 0.0988, 0.283, 0.9329], ["Zr", 0.5252, 0.3226, 0.2457], ["O", 0.5182, 0.1979, 0.643], ["O", 0.6379, 0.5278, 0.536], ["O", 0.8724, 0.1477, 0.0896], ["Zr", 0.1804, 0.6911, 0.9407], ["Zr", 0.9471, 0.1123, 0.4356], ["O", 0.6944, 0.1038, 0.8568], ["O", 0.7558, 0.4627, 0.2777], ["Zr", 0.4842, 0.6037, 0.4686], ["O", 0.9596, 0.6384, 0.3901], ["Mg", 0.2001, 0.0607, 0.554], ["O", 0.0954, 0.8171, 0.3278], ["O", 0.3447, 0.6762, 0.3715], ["Mg", 0.7722, 0.4422, 0.798], ["O", 0.3527, 0.6646, 0.8562], ["O", 0.0877, 0.2145, 0.5586], ["Zr", 0.6781, 0.8651, 0.4368], ["O", 0.2096, 0.3293, 0.3409], ["O", 0.3656, 0.3017, 0.1531], ["O", 0.6456, 0.0234, 0.5368], ["O", 0.2548, 0.3132, 0.716], ["O", 0.021, 0.8014, 0.9019], ["O", 0.0179, 0.6049, 0.0341], ["Zr", 0.5017, 0.8999, 0.199], ["O", 0.4966, 0.7204, 0.1402], ["O", 0.2755, 0.5301, 0.048], ["O", 0.015, 0.074, 0.2524], ["O", 0.5711, 0.2696, 0.417], ["O", 0.795, 0.748, 0.5327], ["Zr", 0.3779, 0.1547, 0.7599], ["Zr", 0.5225, 0.6001, 0.9188], ["Zr", 0.0779, 0.2161, 0.7631], ["Zr", 0.4943, 0.1049, 0.4536], ["O", 0.545, 0.4801, 0.059], ["O", 0.7985, 0.1328, 0.3188], ["Mg", 0.2728, 0.1689, 0.2861], ["Zr", 0.2898, 0.8525, 0.4204], ["O", 0.6424, 0.5603, 0.7804], ["Mg", 0.0539, 0.1826, 0.0784], ["O", 0.3325, 0.1772, 0.5034], ["Mg", 0.7442, 0.2142, 0.9924], ["O", 0.5093, 0.9895, 0.0422], ["O", 0.5481, 0.7767, 0.8229], ["O", 0.8288, 0.6697, 0.1665], ["Mg", 0.1909, 0.4176, 0.1848], ["Zr", 0.6956, 0.141, 0.6785], ["O", 0.2078, 0.02, 0.3746], ["Zr", 0.3926, 0.8228, 0.7211], ["O", 0.2143, 0.0958, 0.1178], ["O", 0.9881, 0.0675, 0.8233], ["O", 0.152, 0.4999, 0.5756], ["O", 0.3981, 0.4398, 0.5508], ["O", 0.7174, 0.3225, 0.6741], ["O", 0.6839, 0.6648, 0.9969], ["O", 0.7606, 0.9101, 0.0309], ["Zr", 0.6455, 0.6009, 0.1729], ["O", 0.0387, 0.9722, 0.5726], ["O", 0.8569, 0.147, 0.5946], ["O", 0.3998, 0.2145, 0.921], ["Zr", 0.9866, 0.4333, 0.9536], ["Zr", 0.0051, 0.5714, 0.6927], ["Mg", 0.3846, 0.3866, 0.9966], ["O", 0.5061, 0.4985, 0.3035], ["O", 0.9683, 0.3707, 0.7482], ["O", 0.7713, 0.8317, 0.8081], ["Zr", 0.7876, 0.5693, 0.4292], ["O", 0.5662, 0.7743, 0.5787], ["O", 0.1832, 0.7666, 0.1039], ["Zr", 0.0648, 0.914, 0.7615]]}, "notes_on_the_results": {"known_limit": "Against 12 measured cases on GaN and SiC, ten of this method's conduction edges were within about 0.8 eV, as often high as low. MgO's was about 3 eV too low, and that of an oxide of Al and Ti 1.5 eV too high. So a change in the barrier for electrons between insulators was no better than predicting none. "}, "run_times": ["r²SCAN and HSE06 on the channel's crystal in our DFT code (4 atoms): 11 s on 16 vCPUs (Intel Xeon).", "melt, quench and vibrations of the glass with PET-MAD, 6 runs (108 atoms): 1,157 to 1,258 s each on 4 vCPUs (Intel Xeon).", "r²SCAN relaxation of the glass in our DFT code, 6 runs (108 atoms): 94 to 515 s each on 16 vCPUs (AMD EPYC, Intel Xeon).", "levels of the glass in our DFT code, once with HSE06 and twice with dielectric-dependent PBE0, 6 runs (108 atoms): 250 to 481 s each on 16 vCPUs (AMD EPYC).", "melt and quench of the insulator on the channel with PET-MAD, 10 runs (285 atoms): 736 to 1,942 s each on 16 vCPUs (AMD EPYC, Intel Xeon).", "r²SCAN relaxation of the stack in our DFT code, 10 runs (375 atoms): 275 to 1,106 s each on 16 vCPUs (AMD EPYC, Intel Xeon)."]}